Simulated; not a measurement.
{"formula": "NbCrGaC", "space_group": "P-3m1", "property": "altermagnetism and spin splitting", "method": {"name": "r²SCAN", "program": "dft", "known_error": "Its classing of a given order agreed with a second analysis for all 137 antiferromagnets in our tests, so it is as sure as the calculated order and structure."}, "notes": ["In the calculated order, spins are opposed in all of the Cr–Cr pairs at 2.66 Å and in none at 3.07 Å. The real crystal's pattern can be another.", "The remaining notes are on the crystal's structure and ground state.", "r²SCAN puts the magnetic metals Cr, Fe and Co too low in energy beside many of their compounds, so one that has been made can seem unstable, most of all where that element is among its competing phases.", "r²SCAN can give a metal moments that are too large, or that the real one lacks, and can choose the wrong order."], "values": {"is_altermagnet": false, "largest_spin_moment_within_a_sphere_μB": 2.1}, "structure": {"cell": {"a": 3.075, "c": 13.09}, "sites": [["Nb", "2d", "1/3", "2/3", 0.0954], ["Cr", "2d", "1/3", "2/3", 0.4244], ["Ga", "2d", "1/3", "2/3", 0.7351], ["C", "1a", 0, 0, 0], ["C", "1b", 0, 0, 0.5]], "relaxed_in": "r²SCAN", "starting_structure": "a calculated one from the Open Quantum Materials Database"}, "ground_state": {"method": "r²SCAN", "program": "dft", "energy_above_hull_meV_per_atom": 55, "magnetic_order": "antiferromagnetic"}, "notes_on_the_results": {"notes": ["It isn't an altermagnet, since an inversion takes one spin's atoms to the other's, which makes the two spins' bands the same at every k-point. None of the orders that were searched is one."]}}